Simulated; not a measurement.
{"formula": "YPt2Ge2", "space_group": "C2/m", "property": "relaxed structure and formation energy", "method": {"name": "r²SCAN", "program": "our DFT code", "known_error": "On alloys and other crystals with few anions or none in our tests, it missed measured formation enthalpies by 0.05 eV per atom and volumes by 1.5% on average. Its competing phases and elements may have used any of our builds. Put on one zero, their energies agreed within 0.13 meV per atom in nine of ten, but about one magnetic run in fifty ended in another state."}, "notes": ["A learned potential took the relaxation's first steps, and DFT finished it. No distortion of lower symmetry was looked for, except any that an order of spins or orbitals brings, so the crystal may be unstable against one.", "The values with spin–orbit coupling rest on a further run, with no atom moved. All the others leave it out. In our tests on six compounds, our DFT code and VASP differed by 0.01 eV per atom on average in the coupling's effect on the formation energy.", "The hull is built from a list of measured and predicted phases of these elements, in the same method. Most of those were relaxed by a learned potential and then loosely by DFT, which in a few left the potential's cell as it was.", "In our tests the cohesive energies of 22 transition metals missed by 0.4 eV per atom on average, and a compound carries its elements' errors in proportion.", "The states at the Fermi level are averaged over about 0.1 eV.", "The formation energy is relative to hcp Y (ferromagnetic in r²SCAN, unlike the real metal; the moments lower that metal by about 40 meV per Y atom), fcc Pt and diamond Ge."], "structure": {"cell": {"a": 5.668, "b": 6.836, "c": 5.466, "beta": 118.47}, "sites": [["Y", "2a", 0, 0, 0], ["Pt", "4h", 0, 0.216, 0.5], ["Ge", "4i", 0.4031, 0, 0.7392]], "relaxed_in": "r²SCAN", "before_relaxation": {"source": "a calculated one from the Alexandria database", "space_group": "C2/m", "cell": {"a": 5.718, "b": 6.922, "c": 5.488, "beta": 118.58}, "sites": [["Y", "2a", 0, 0, 0], ["Pt", "4h", 0, 0.2146, 0.5], ["Ge", "4i", 0.4052, 0, 0.7376]]}}, "values": {"formation_energy_eV_per_atom": -0.912, "energy_above_hull_meV_per_atom": 38, "cohesive_energy_eV_per_atom": 5.56, "band_gap_eV": 0.0, "states_at_fermi_level_per_eV_per_atom": 0.35, "unenhanced_sommerfeld_coefficient_mJ_per_K2_per_mol_of_atoms": 0.83, "density_g_per_cm3": 11.14, "volume_Å3_per_atom": 18.62, "magnetic_order": "none", "formation_energy_with_spin_orbit_eV_per_atom": -0.892, "band_gap_with_spin_orbit_eV": 0.0, "states_at_fermi_level_with_spin_orbit_per_eV_per_atom": 0.35, "dimensions_of_bonding": 3, "is_polar": false, "nearest_neighbours_Å": {"Pt–Ge": 2.5, "Y–Ge": 2.98}, "neighbours": {"Y": "10 Ge at 2.98 to 3.64 Å and 8 Pt (4 at 3.11 and 4 at 3.45 Å)", "Pt": "4 Ge (2 at 2.50 and 2 at 2.54 Å), 3 Pt (2 at 2.87 and 1 at 2.95 Å) and 4 Y (2 at 3.11 and 2 at 3.45 Å)", "Ge": "4 Pt (2 at 2.50 and 2 at 2.54 Å), 1 Ge at 2.52 Å and 5 Y at 2.98 to 3.64 Å [1 more Ge at 3.28 Å]"}, "lowest_mixture_of_other_formulas": [{"formula": "YPtGe", "space_group": "Pmmn", "share_of_atoms": 0.6, "formation_energy_eV_per_atom": -1.237, "structure_is_by_analogy": true}, {"formula": "PtGe", "space_group": "Pnma", "share_of_atoms": 0.4, "formation_energy_eV_per_atom": -0.471, "structure_is_from": "the Materials Project"}], "energy_above_that_mixture_meV_per_atom": 18}, "notes_on_the_results": {"notes": ["The crystal lies 38 meV per atom above another structure of this formula, one built by analogy with a form of LaPt₂Ge₂, in space group P2_1/c. That structure has a formation energy of −0.951 eV per atom and 18.5 Å³ per atom, and is listed with 20 atoms in its primitive cell. On its own mesh of k-points, that structure's gap is zero in r²SCAN.", "No lower state came from starting with parallel spins."]}, "run_times": {"relaxation_and_ground_state": ["The learned potential PET-MAD, first guess at the structure, which DFT may not use (5 atoms): 12 s on 4 vCPUs (AMD EPYC).", "Our DFT code, r²SCAN single point, 5 runs (5 atoms): from 8 s (384 k-points, light settings) to 29 s (1,089 k-points) on 4 vCPUs (Intel Xeon), summing to 87 s.", "Our DFT code, r²SCAN relaxation, 2 runs (5 atoms): 11 s (441 k-points, 8 steps) and 25 s (1,089 k-points, 5 steps) on 16 vCPUs (Intel Xeon).", "Our DFT code, r²SCAN single point with band energies (5 atoms, 504 k-points, bands at 622 k-points): 18 s on 16 vCPUs (Intel Xeon).", "Our DFT code, r²SCAN single point with density of states (5 atoms, 180 k-points, 1,440-point k-mesh for the density of states): 35 s on 4 vCPUs (Intel Xeon).", "Our DFT code, r²SCAN+SOC single point with density of states (5 atoms, 180 k-points, 1,440-point k-mesh for the density of states): 38 s on 16 vCPUs (Intel Xeon).", "Together these used 33 vCPU-minutes."]}}